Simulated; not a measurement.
{"formula": "La2AgZn3Al4", "space_group": "P-4m2", "property": "Bader charges", "method": {"name": "r²SCAN, with Bader's analysis of the density", "program": "our DFT code", "known_error": "In our tests on over 100 crystals, our DFT code's and VASP's mean charges of an element differed by 0.01 e in the median, and by about 0.3 e at most, in perchlorates, where our DFT code's match a calculation with all the electrons."}, "notes": ["Sites are numbered by element in the order of the structure's list, and are given only where an element's atoms differ by 0.05 e or more.", "A Bader charge is not an oxidation state: in a salt it's usually smaller, and in an alloy it also counts how the atoms share the space.", "Our own script averages the atoms' charges, and gives any maximum of the density on a bond between two like atoms of a non-metal or metalloid to those atoms.", "Electrons between the atoms, as in an electride, count as an atom's unless the density has a maximum there."], "values": {"mean_charges_e": {"La": 1.43, "Ag": -1.47, "Zn": -1.32, "Al": 0.65}, "charges_of_unlike_sites_e": {"Zn1": -0.85, "Zn2": -1.56, "Al1": 0.54, "Al2": 0.54, "Al3": 0.75}, "mean_basin_volumes_Å3": {"La": 23.3, "Ag": 26.0, "Zn": 23.3, "Al": 15.0}}, "structure": {"cell": {"a": 4.337, "c": 10.768}, "sites": [["La", "2g", 0, 0.5, 0.2521], ["Ag", "1a", 0, 0, 0], ["Zn", "1b", 0.5, 0.5, 0], ["Zn", "2g", 0, 0.5, 0.6344], ["Al", "1c", 0.5, 0.5, 0.5], ["Al", "1d", 0, 0, 0.5], ["Al", "2g", 0, 0.5, 0.8687]], "relaxed_in": "r²SCAN", "starting_structure": "a calculated one from the Alexandria database"}, "ground_state": {"method": "r²SCAN", "program": "our DFT code", "energy_above_hull_meV_per_atom": 23, "magnetic_order": "none"}, "run_times": {"this_property": ["Our DFT code, r²SCAN single point with Bader charges (10 atoms, 432 k-points): 41 s on 4 vCPUs (AMD EPYC)."]}}